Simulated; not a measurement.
{"formula": "Y4MgTe5", "space_group": "I4/m", "property": "plasma frequency and Fermi velocity", "method": {"name": "r²SCAN+rVV10", "program": "The DFT code and BoltzTraP2 26.3.1", "known_error": "In our tests on 28 metals, its plasma frequencies missed the measured ones by 13% in the median and were mostly too high, most of all in the magnets Fe and FeSn, at 1.7 and 2.6 times the measured."}, "notes": ["BoltzTraP2 interpolated the bands from 791 irreducible k-points. The sums over the Fermi surface are at 300 K, without spin–orbit coupling. The plasma frequency is Drude's, unscreened. All electrons are taken to have one mean free path λ, which isn't calculated. Correlations that make electrons heavier are left out."], "values": {"plasma_frequency_eV": 3.52, "rms_fermi_velocity_1e5_m_per_s": 5.14, "resistivity_times_mean_free_path_1e-16_ohm_m2": 22.4, "lowest_plasma_frequency_eV": 2.95, "highest_plasma_frequency_eV": 4.43, "resistivity_times_mean_free_path_along_best_axis_1e-16_ohm_m2": 15.4, "resistivity_times_mean_free_path_along_worst_axis_1e-16_ohm_m2": 28.9}, "structure": {"cell": {"a": 9.658, "c": 6.097}, "sites": [["Y", "8h", 0.1915, 0.407, 0], ["Mg", "2a", 0, 0, 0], ["Te", "2b", 0, 0, 0.5], ["Te", "8h", 0.0994, 0.7158, 0]], "relaxed_in": "r²SCAN+rVV10", "starting_structure": "a calculated one from the Alexandria database"}, "ground_state": {"method": "r²SCAN+rVV10", "program": "dft", "energy_above_hull_meV_per_atom": 90, "magnetic_order": "none"}, "notes_on_the_results": {"notes": ["The plasma frequency is 2.95 eV in the ab plane and 4.43 along c, with a root mean square of 3.52. On their own k-mesh, these sums have 0.51 states per eV and atom at the Fermi level.", "The resistivity times λ is 28.9 × 10⁻¹⁶ Ω m² in the ab plane and 15.4 along c, with a harmonic mean of 22.4."]}, "run_times": {"this_property": ["r²SCAN+rVV10 single point with band energies, 7 runs (10 atoms, 160 k-points): from 6 s (bands at 42 k-points) to 28 s (bands at 791 k-points) on 16 vCPUs, summing to 1.9 min.", "BoltzTraP2, band interpolation and Boltzmann transport, 4 runs (10 atoms, 6 bands): from 5 s (42 irreducible k-points) to 9 s (791 irreducible k-points) on 4 vCPUs (Intel Xeon), summing to 24 s.", "Together these used 31 vCPU-minutes."]}}